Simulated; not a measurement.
{"formula": "Sr3TiO5", "space_group": "I4/mcm", "property": "Seebeck coefficient against doping and temperature", "of": {"carriers": "holes"}, "method": {"name": "Boltzmann equation at a constant relaxation time, on HSE06's bands with spin–orbit coupling, as our own script fitted them to its levels and r²SCAN's", "program": "The DFT code and BoltzTraP2 26.3.1", "known_error": "In our only tests with gaps over 1 eV in r²SCAN, on three oxides and TiCoSb, whose gaps reach 2.2 eV, it fell short of all 14 measured coefficients, typically by a third."}, "notes": ["BoltzTraP2 interpolated the bands from 361 k-points that symmetry leaves distinct, and misses further points near the edges by about 3 meV.", "Each mass is that of one parabolic band with as many holes and the same conductivity or Seebeck coefficient.", "The values without an axis are for grains of all orientations side by side.", "While one sign of carrier conducts, the coefficient depends on how the relaxation time changes with energy, and not on its length. The second set of values has scattering in proportion to the density of states, which in doped crystals missed measurements by more, nearly always falling short, and sometimes had the wrong sign.", "Doping only moves the Fermi level in the static crystal's bands, which is crude at 10²¹ per cm³. Phonon drag and polarons are left out, and whether the crystal can be so doped or so heated isn't calculated.", "The remaining notes are on the crystal's structure and ground state.", "In a wide-gap oxide of Ti, V, Nb, Ta, Mo or W, the gap in r²SCAN is typically 0 to 15% below the measured edge of absorption, by our tests."], "caution": "Some of these results are doubtful; see the notes after them.", "values": {"net_doping_per_cm3": [1e+18, 1e+19, 1e+20, 1e+21], "seebeck_coefficient_microvolt_per_K": {"300 K": [763, 565, 366, 171], "600 K": [824, 626, 427, 230], "900 K": [856, 657, 459, 260]}, "seebeck_coefficient_with_scattering_by_density_of_states_microvolt_per_K": {"300 K": [746, 548, 350, 160], "600 K": [817, 618, 420, 225], "900 K": [854, 656, 458, 260]}, "seebeck_coefficient_by_axis_microvolt_per_K": {"a": {"300 K": [764, 566, 367, 171], "600 K": [819, 621, 422, 224], "900 K": [847, 648, 450, 250]}, "c": {"300 K": [750, 552, 355, 169], "600 K": [877, 679, 481, 292], "900 K": [924, 726, 528, 330]}}, "conductivity_over_relaxation_time_1e18_per_ohm_m_s": {"300 K": [0.016, 0.16, 1.5, 15], "600 K": [0.014, 0.14, 1.4, 13], "900 K": [0.013, 0.13, 1.3, 12]}, "conductivity_over_relaxation_time_by_axis_1e18_per_ohm_m_s": {"a": {"300 K": [0.022, 0.22, 2.2, 21], "600 K": [0.019, 0.19, 1.9, 18], "900 K": [0.017, 0.17, 1.7, 16]}, "c": {"300 K": [0.0034, 0.034, 0.34, 3.0], "600 K": [0.0035, 0.035, 0.35, 3.6], "900 K": [0.0043, 0.043, 0.44, 4.5]}}, "fermi_level_below_the_valence_band_top_eV": {"300 K": [-0.18, -0.12, -0.06, 0.02], "600 K": [-0.39, -0.27, -0.15, -0.02], "900 K": [-0.63, -0.45, -0.27, -0.08]}, "conductivity_mass_in_electron_masses": {"300 K": [1.8, 1.8, 1.8, 1.9], "600 K": [2.0, 2.0, 2.0, 2.1], "900 K": [2.2, 2.2, 2.2, 2.3]}, "seebeck_mass_in_electron_masses": {"300 K": [8.1, 8.1, 8.0, 7.4], "600 K": [6.5, 6.5, 6.4, 6.2], "900 K": [5.5, 5.5, 5.5, 5.3]}, "highest_power_factor_over_relaxation_time_1e10_W_per_m_K2_s": {"300 K": 44, "600 K": 71, "900 K": 84}, "doping_at_that_power_factor_per_cm3": {"300 K": 1e+21, "600 K": 1e+21, "900 K": 1e+21}, "seebeck_coefficient_at_that_power_factor_microvolt_per_K": {"300 K": 171, "600 K": 230, "900 K": 260}, "gap_of_these_bands_eV": 4.59}, "structure": {"cell": {"a": 6.897, "c": 11.448}, "sites": [["Sr", "4a", 0, 0, 0.25], ["Sr", "8h", 0.1791, 0.6791, 0], ["Ti", "4b", 0, 0.5, 0.25], ["O", "4c", 0, 0, 0], ["O", "16l", 0.1453, 0.6453, 0.3474]], "relaxed_in": "r²SCAN", "starting_structure": "a calculated one from the Alexandria database"}, "ground_state": {"method": "r²SCAN", "program": "dft", "energy_above_hull_meV_per_atom": 64, "magnetic_order": "none"}, "notes_on_the_results": {"notes": ["The bands are r²SCAN's, corrected by a fit to HSE06's own levels at 47 k-points. Near the edges the fit misses a point that is left out of it by about 16 meV, on average.", "The bands have a gap of 4.59 eV, against a gap of 3.47 eV in r²SCAN with spin–orbit coupling.", "Within 0.3 eV of their top, the valence bands have maxima at the zone-boundary point k = (0.5, 0.5, 0) (one valley), at the zone-boundary point k = (0, 0, 1) (one valley, 0.01 eV lower), at the zone-boundary point k = (0, 0, 1) (one valley, 0.07 eV lower), at Γ (one valley, 0.20 eV lower) and further off at other points. Here k is in the reciprocal axes of the conventional cell. Near the conduction band's bottom the fit misses one of HSE06's own levels by 38 meV. Valleys with a barrier of under 15 meV between them count as one.", "The highest power factor is sought among the dopings of 10¹⁷ to 10²¹ per cm³ that give the coefficient the carriers' own sign, and leave the Fermi level within 0.5 eV of the gap. At 300, 600 and 900 K it is still rising at one of those limits."]}, "run_times": {"this_property": ["r²SCAN+SOC single point with band energies, 8 runs (18 atoms, 32 k-points): from 10 s (bands at 5 k-points) to 43 s (bands at 75 k-points) on 16 vCPUs (AMD EPYC), summing to 4.0 min.", "Gaussian-process model of a hybrid's correction to the bands, 4 runs: 2 to 3 s each on 4 vCPUs (AMD EPYC), summing to 9 s.", "HSE06+SOC single point with band energies, 3 runs (18 atoms, 16 k-points, light settings): from 1.7 min (bands at 12 k-points) to 2.4 min (bands at 18 k-points) on 16 vCPUs (AMD EPYC), summing to 6.0 min.", "BoltzTraP2, band interpolation and Boltzmann transport (18 atoms, 15 bands, 361 irreducible k-points): 8 s on 4 vCPUs (AMD EPYC).", "BoltzTraP2, band interpolation and search for valleys (18 atoms, 15 bands, 361 irreducible k-points): 3 s on 4 vCPUs (AMD EPYC).", "Together these used 2.7 vCPU-hours."]}}